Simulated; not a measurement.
{"formula": "MgGaON", "space_group": "Pca2_1", "property": "piezoelectric response", "method": {"name": "r²SCAN, from the Berry phases and stresses of strained cells, the Born charges and the vibrations at Γ, at 0 K", "program": "dft", "known_error": "In our tests of r²SCAN on three crystals like wurtzite, d₃₃ was 2 to 20% from the measured one, and a soft crystal's coefficients, or those whose electrons' and atoms' parts largely cancel, can be much further off."}, "notes": ["The coefficients are the independent ones of one domain, in Voigt's notation, with x along a and y in the plane of a and b. e is for a held strain, and d for a free crystal. Both change sign in the inverted crystal.", "The remaining notes are on the crystal's structure and ground state.", "The gap in r²SCAN is typically 20 to 30% too narrow, by our tests."], "values": {"largest_longitudinal_e_C_per_m2": 1.23, "largest_longitudinal_d_pC_per_N": 6.5, "largest_shear_d_pC_per_N": 9.1, "size_of_hydrostatic_d_pC_per_N": 0.2, "largest_longitudinal_g_mV_m_per_N": 77.2, "largest_thickness_coupling_k2_percent": 6.9, "largest_shear_thickness_coupling_k2_percent": 8.3, "largest_clamped_film_e31f_C_per_m2": 0.97, "largest_harvesting_figure_GPa": 12.1, "e_C_per_m2": {"e15": 0.42, "e24": 0.45, "e31": 0.55, "e32": 0.52, "e33": -1.23}, "d_pC_per_N": {"d15": 5.4, "d24": 7.1, "d31": 3.1, "d32": 3.2, "d33": -6.5}, "elastic_constants_GPa": {"C11": 267, "C12": 110, "C13": 96.1, "C22": 245, "C23": 92.4, "C33": 279, "C44": 63.3, "C55": 77.2, "C66": 66.7}}, "structure": {"cell": {"a": 5.605, "b": 6.443, "c": 5.193}, "sites": [["Mg", "4a", 0.0857, 0.1283, 0], ["Ga", "4a", 0.0879, 0.6137, 0.007], ["O", "4a", 0.0744, 0.131, 0.6138], ["N", "4a", 0.0921, 0.6186, 0.6375]], "relaxed_in": "r²SCAN", "starting_structure": "a calculated one from the Open Quantum Materials Database"}, "ground_state": {"method": "r²SCAN", "program": "dft", "energy_above_hull_meV_per_atom": 131, "magnetic_order": "none"}, "notes_on_the_results": {"notes": ["The longitudinal e is largest in size along c, at −1.23 C/m². Of that, +0.45 comes from the electrons with the atoms held, and −1.68 from the atoms' shifts, to which the vibration at 460 cm⁻¹ (64% O and 33% Mg, by kinetic energy) gives −0.87.", "A plate's most nearly longitudinal thickness vibration has a coupling k² of up to 6.9%, with the plate's normal along c. Along it, the static permittivity with the cell held is 8.3, and the stiffness against stretching is 279 GPa. A shear thickness vibration's k² is up to 8.3%, with the normal along (x, y, z) = (0.56, 0.00, 0.83). Its motion is along (x, y, z) = (0.86, 0.00, −0.50), with an e of 0.75 C/m² in size and a stiffness at zero field of 86.7 GPa. The static permittivity along that normal is 8.1.", "In a film that its substrate holds in the plane, the transverse coefficient e₃₁,f, which is the charge on its faces for a stretch in the plane, is up to 0.97 C/m² in size, with the film's normal along c. With that normal, e₃₁,f is +0.97 C/m² for a stretch along (x, y, z) = (1.00, 0.00, 0.00), against +0.93 for one across that. Of the +0.97, −0.43 comes from the electrons with the atoms held, and +1.40 from the atoms' shifts, to which the vibration at 460 cm⁻¹ (64% O and 33% Mg, by kinetic energy) gives +0.79. The harvesting figure e₃₁,f²/ε is up to 12.0 GPa, with the normal along c, where the film's relative permittivity is 8.9.", "In size, the largest longitudinal d is 6.5 pC/N, along c. The largest voltage coefficient g of a plate with electrodes on its faces, which is d over the free crystal's permittivity, both along its normal, is 77.2 mV m/N, along c. The largest shear coefficient of any cut is 9.1 pC/N in size, with the field along (x, y, z) = (0.00, 0.51, 0.86), and the shear in a plane that contains the field. The hydrostatic coefficient, which is the polarisation that an equal pressure on all sides gives, is 0.2 pC/N in size. For a field along the polar axis, in whichever sense gives the larger result, the least of the three principal strain coefficients is −3.2 pC/N."]}, "run_times": {"this_property": ["r²SCAN DFPT Γ-point phonons, permittivity and Born charges with their ground state (16 atoms, 96 k-points, further k-points of its own for the field's response): 57 s on 16 vCPUs (AMD EPYC).", "r²SCAN single point with Berry-phase polarisation, 7 runs (16 atoms, 100 k-points): 37 to 55 s each on 4 vCPUs (AMD EPYC), summing to 5.7 min.", "Together these used 38 vCPU-minutes."]}}